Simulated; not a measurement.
{"material": "amorphous SiO₂/largely crystalline HfO₂ with an oxide layer of 75% V and 25% Ca", "family": "dipole layers between amorphous silica and largely crystalline hafnia", "design": {"dopant": "Ca", "codopant": "V", "share": 75}, "added_cations_1e14_per_cm2": {"Ca": 1.81, "V": 5.44}, "method": "Learned potentials made this structure. NEP89 quenched the two films, and PET-MAD relaxed them, and then, with every mass set to 25 u, melted the middle of the stack at 5000 K, held it at 3200 K for 4.5 ps, cooled it to 1400 K in 9 ps and then to 100 K, and relaxed it. r²SCAN at 500 eV (PAW, Γ point, dipole correction) then relaxed it for up to 12 steps, towards 0.12 eV/Å. Atoms tagged 0 stayed where the potentials put them, and those tagged 2 moved as one body. The undoped stacks' and crystalline oxides' values were calculated beforehand in the DFT code, with the same PAW files. A threshold shift is the vacuum step of a blank, which is the same stack with a layer of HfO₂, less this stack's.", "check_against_measurements": "This method missed its check: for six elements, differences between mean shifts were 0.32 V off, where 0.25 was allowed and predicting no change gives 0.44. That supports a large change's direction, and not its size. The other quantities are unchecked. No measured shift was compared for Ca. No measured shift was compared for V.", "limits": "There is no silicon channel, gate metal or fixed charge, and the layer was put at the interface by hand. The potentials have no explicit long-range electrostatics. PET-MAD's energies favour large dipoles more than r²SCAN's do, so it probably exaggerates differences between layers. The slab's free faces can set its gap. The melt's height is fixed by an assumed volume for each oxide, which the added thickness mostly repeats.", "note": "This is one small glass. Its step scatters from glass to glass by 0.6 to 1.2 V, depending on the layer, so only the mean of many is a prediction. A state's shares are as the DFT code divides it among the atoms, and another division would give other shares.", "zero_of_the_shifts": "The blank only adds HfO₂ to HfO₂, which should shift nothing, yet its vacuum step lies 0.26 ± 0.05 V from that of the stack with no layer, for an unknown cause. So the zero of these shifts is unsure by about that much, and those from the blank were mostly more negative than the measured ones.", "threshold_shift_of_all_cells_V": {"mean": -0.392, "standard_error": 0.072, "cells": 125, "mean_from_the_stack_with_no_layer": -0.116}, "r2SCAN": {"vacuum_step_hafnia_less_silica_eV": -1.533, "slab_gap_eV": 1.314, "highest_filled_state_shares": {"O": 0.94, "Si": 0.04, "Hf": 0.0, "V": 0.0, "Ca": 0.02}, "lowest_empty_state_shares": {"O": 0.24, "Si": 0.0, "Hf": 0.02, "V": 0.74, "Ca": 0.0}, "threshold_shift_V": -0.147, "largest_force_left_eV_per_angstrom": 0.117, "dopants": {"Ca": {"effective_coordination_number": 4.88, "oxygen_bond_angstrom": 2.375, "share_of_its_oxygens_on_Si": 0.36, "share_of_its_oxygens_on_Hf": 0.55}, "V": {"effective_coordination_number": 3.95, "oxygen_bond_angstrom": 1.73, "share_of_its_oxygens_on_Si": 0.09, "share_of_its_oxygens_on_Hf": 0.74}}, "Si_O_Si_bridges": 44, "oxygens_on_one_Si": 8, "O_O_bonds": 0}, "structure_from_the_learned_potentials": {"cell_angstrom": [10.5, 10.5, 30.0], "elements": "O O Si O O Si O Si Si O O O Si O O O O O O O O O O Si O O O O O Si Si O Si Si O O O O Si O O O O Si Si O Si Si Si O O Si Si O Si O O O Si O O O Si O Si O O Si O O O Si O O Hf O O O Hf O Hf O O O O O O Hf O O Hf O O O O O Hf O Hf O Hf O Hf O Hf Hf O Hf Hf Hf O Hf O O Hf O O Hf O Hf O Hf O O O O O O O O Hf Hf O Hf O O O O Hf O Hf O O O O V O Ca O O O O V V O O O O V O O O O O V V Ca O O", "tags": "1011100100000111101111000110011001011110001000101000001011010010000110101212212112111221121111211222112222122221212121221122122111121112222112121111111111111111111111111", "positions_angstrom": [[6.899, 7.926, 11.605], [4.267, 9.809, 8.909], [1.511, 10.358, 11.508], [2.252, 5.352, 14.259], [2.007, 2.017, 15.876], [1.011, 0.326, 6.862], [6.202, 9.382, 6.989], [8.871, 0.502, 11.938], [4.406, 6.244, 7.331], [1.91, 1.123, 5.761], [3.037, 5.492, 7.722], [6.726, 3.792, 5.301], [10.164, 8.204, 6.749], [1.038, 6.322, 10.166], [4.324, 4.131, 13.303], [3.986, 0.721, 17.286], [8.29, 0.157, 13.436], [7.624, 4.59, 7.719], [3.067, 7.976, 14.585], [0.031, 0.476, 11.832], [2.522, 0.834, 10.586], [1.792, 9.127, 10.416], [8.337, 10.475, 7.98], [10.288, 6.881, 9.291], [7.386, 8.302, 9.028], [1.556, 4.168, 12.064], [8.442, 9.844, 10.902], [5.408, 3.419, 7.583], [9.9, 5.67, 8.285], [7.887, 9.643, 14.608], [5.972, 7.88, 12.904], [10.489, 1.35, 7.568], [3.357, 1.663, 6.287], [1.921, 5.083, 10.676], [8.288, 2.269, 6.648], [2.019, 3.997, 9.492], [2.141, 9.877, 12.916], [2.753, 6.263, 19.302], [8.001, 8.34, 10.515], [9.252, 4.658, 5.797], [2.946, 2.609, 7.568], [0.332, 9.541, 6.136], [6.714, 8.551, 14.23], [2.288, 4.052, 7.897], [7.985, 3.82, 6.329], [8.599, 2.178, 9.283], [8.125, 3.116, 10.518], [4.647, 9.438, 7.368], [2.726, 10.125, 9.454], [0.233, 6.815, 6.114], [1.908, 10.267, 8.086], [6.268, 4.406, 8.572], [8.918, 1.454, 7.886], [4.84, 5.424, 5.965], [2.901, 4.833, 12.891], [10.433, 8.205, 8.364], [9.047, 4.269, 11.045], [6.644, 3.734, 10.002], [7.622, 9.087, 7.643], [9.225, 7.289, 10.46], [4.16, 0.255, 6.515], [5.475, 5.844, 8.539], [5.457, 5.006, 14.128], [4.175, 7.852, 7.121], [10.364, 5.351, 6.753], [8.543, 8.26, 6.59], [1.026, 4.237, 6.896], [3.419, 9.224, 13.664], [5.726, 6.335, 13.216], [4.233, 2.712, 5.371], [8.135, 1.92, 11.684], [5.255, 3.833, 5.986], [10.358, 6.196, 19.235], [6.647, 0.767, 24.638], [1.524, 2.405, 20.494], [6.65, 4.266, 24.648], [1.396, 0.765, 24.639], [1.863, 9.829, 16.312], [2.692, 9.507, 24.27], [8.828, 5.976, 14.888], [9.362, 4.338, 19.141], [9.417, 2.515, 22.879], [9.912, 3.491, 15.035], [6.826, 4.241, 14.486], [0.152, 0.848, 21.059], [9.089, 7.767, 24.691], [6.695, 6.013, 22.687], [0.639, 3.358, 16.629], [2.741, 0.826, 20.779], [6.692, 9.516, 22.681], [4.324, 7.663, 19.212], [3.043, 9.158, 19.697], [6.071, 6.503, 18.968], [9.996, 5.099, 17.134], [6.696, 2.523, 22.685], [8.225, 0.307, 19.288], [3.028, 6.438, 15.847], [1.444, 6.011, 22.687], [2.694, 2.51, 24.272], [6.648, 7.768, 24.64], [1.323, 9.706, 20.577], [7.701, 4.848, 17.839], [7.943, 9.513, 24.265], [4.164, 9.509, 22.879], [0.03, 0.764, 23.165], [7.944, 2.513, 24.269], [0.406, 8.569, 18.423], [7.944, 6.014, 24.272], [2.693, 6.008, 24.274], [0.029, 7.764, 23.166], [3.837, 7.761, 24.697], [8.197, 4.124, 15.96], [3.842, 4.259, 24.699], [6.064, 1.667, 18.918], [5.278, 7.761, 23.169], [0.643, 7.838, 21.079], [4.166, 6.011, 22.886], [6.27, 3.695, 18.568], [1.396, 7.76, 24.642], [0.033, 4.264, 23.169], [9.266, 2.672, 17.392], [4.302, 0.415, 19.405], [9.088, 0.761, 24.69], [9.415, 9.515, 22.873], [0.044, 4.254, 21.012], [3.836, 0.756, 24.692], [1.446, 2.52, 22.686], [6.828, 2.723, 16.79], [2.576, 4.222, 20.558], [0.723, 3.364, 18.768], [7.922, 1.082, 17.476], [5.283, 4.263, 23.173], [5.725, 4.475, 20.698], [7.274, 1.363, 20.613], [5.402, 9.349, 18.718], [4.169, 2.513, 22.885], [1.442, 9.512, 22.683], [9.092, 4.262, 24.693], [5.278, 0.761, 23.167], [5.339, 7.476, 21.072], [1.307, 5.934, 20.643], [1.399, 4.263, 24.647], [2.197, 4.722, 17.082], [9.416, 6.014, 22.883], [3.167, 2.558, 18.911], [6.488, 6.035, 20.623], [5.443, 0.708, 21.061], [6.292, 8.103, 16.921], [4.072, 7.503, 17.214], [0.71, 7.111, 16.1], [9.246, 8.77, 14.817], [7.326, 10.236, 16.023], [0.608, 10.032, 17.546], [2.997, 0.613, 15.983], [3.912, 0.005, 14.626], [7.916, 3.091, 19.856], [1.16, 0.572, 18.725], [4.64, 8.794, 12.677], [2.988, 4.263, 18.684], [8.701, 7.461, 17.329], [8.109, 5.74, 20.375], [0.11, 6.913, 13.25], [4.534, 4.583, 18.137], [3.218, 5.698, 11.495], [9.98, 7.194, 14.704], [10.184, 6.903, 17.614], [9.93, 4.616, 12.948], [9.729, 0.14, 16.859], [4.784, 5.586, 15.486]]}, "structure_after_r2SCAN": {"cell_angstrom": [10.5, 10.5, 30.0], "elements": "O O Si O O Si O Si Si O O O Si O O O O O O O O O O Si O O O O O Si Si O Si Si O O O O Si O O O O Si Si O Si Si Si O O Si Si O Si O O O Si O O O Si O Si O O Si O O O Si O O Hf O O O Hf O Hf O O O O O O Hf O O Hf O O O O O Hf O Hf O Hf O Hf O Hf Hf O Hf Hf Hf O Hf O O Hf O O Hf O Hf O Hf O O O O O O O O Hf Hf O Hf O O O O Hf O Hf O O O O V O Ca O O O O V V O O O O V O O O O O V V Ca O O", "tags": "1011100100000111101111000110011001011110001000101000001011010010000110101212212112111221121111211222112222122221212121221122122111121112222112121111111111111111111111111", "positions_angstrom": [[6.979, 7.937, 11.617], [4.267, 9.809, 8.909], [1.536, 10.336, 11.503], [2.325, 5.356, 14.211], [2.1, 2.069, 15.78], [1.011, 0.326, 6.862], [6.202, 9.382, 6.989], [8.898, 0.527, 11.91], [4.406, 6.244, 7.331], [1.91, 1.123, 5.761], [3.037, 5.492, 7.722], [6.726, 3.792, 5.301], [10.164, 8.204, 6.749], [1.047, 6.327, 10.159], [4.374, 4.111, 13.23], [4.042, 0.727, 17.206], [8.266, 0.17, 13.384], [7.624, 4.59, 7.719], [3.191, 7.978, 14.538], [0.055, 0.444, 11.84], [2.526, 0.823, 10.58], [1.817, 9.108, 10.411], [8.337, 10.475, 7.98], [10.288, 6.881, 9.291], [7.386, 8.302, 9.028], [1.59, 4.182, 12.038], [8.451, 9.896, 10.85], [5.408, 3.419, 7.583], [9.9, 5.67, 8.285], [7.922, 9.635, 14.555], [6.007, 7.892, 12.874], [10.489, 1.35, 7.568], [3.357, 1.663, 6.287], [1.941, 5.092, 10.649], [8.288, 2.269, 6.648], [2.024, 3.99, 9.489], [2.181, 9.863, 12.904], [2.75, 6.303, 19.234], [8.031, 8.375, 10.498], [9.252, 4.658, 5.797], [2.946, 2.609, 7.568], [0.332, 9.541, 6.136], [6.754, 8.526, 14.216], [2.288, 4.052, 7.897], [7.985, 3.82, 6.329], [8.599, 2.178, 9.283], [8.149, 3.149, 10.492], [4.647, 9.438, 7.368], [2.732, 10.119, 9.447], [0.233, 6.815, 6.114], [1.908, 10.267, 8.086], [6.268, 4.406, 8.572], [8.918, 1.454, 7.886], [4.84, 5.424, 5.965], [2.954, 4.829, 12.838], [10.433, 8.205, 8.364], [9.064, 4.329, 10.972], [6.649, 3.734, 10.004], [7.622, 9.087, 7.643], [9.253, 7.323, 10.464], [4.16, 0.255, 6.515], [5.475, 5.844, 8.539], [5.504, 5.002, 14.044], [4.175, 7.852, 7.121], [10.364, 5.351, 6.753], [8.543, 8.26, 6.59], [1.026, 4.237, 6.896], [3.493, 9.236, 13.616], [5.701, 6.353, 13.148], [4.233, 2.712, 5.371], [8.223, 1.98, 11.688], [5.255, 3.833, 5.986], [10.368, 6.235, 19.12], [6.647, 0.793, 24.543], [1.534, 2.422, 20.409], [6.65, 4.292, 24.553], [1.396, 0.791, 24.544], [1.911, 9.876, 16.196], [2.692, 9.533, 24.175], [8.94, 5.992, 14.735], [9.392, 4.374, 19.019], [9.417, 2.54, 22.784], [9.982, 3.497, 14.928], [6.905, 4.272, 14.345], [0.159, 0.88, 20.958], [9.089, 7.792, 24.596], [6.695, 6.039, 22.592], [0.702, 3.387, 16.524], [2.754, 0.86, 20.701], [6.692, 9.542, 22.586], [4.325, 7.696, 19.144], [3.042, 9.196, 19.606], [6.099, 6.535, 18.878], [10.059, 5.131, 17.001], [6.696, 2.549, 22.59], [8.233, 0.373, 19.189], [3.118, 6.434, 15.794], [1.444, 6.037, 22.592], [2.694, 2.536, 24.178], [6.648, 7.794, 24.545], [1.331, 9.735, 20.491], [7.741, 4.891, 17.691], [7.943, 9.539, 24.17], [4.164, 9.535, 22.784], [0.03, 0.79, 23.07], [7.944, 2.538, 24.174], [0.44, 8.572, 18.265], [7.944, 6.039, 24.177], [2.693, 6.034, 24.179], [0.029, 7.789, 23.071], [3.837, 7.786, 24.602], [8.268, 4.147, 15.838], [3.842, 4.285, 24.604], [6.048, 1.743, 18.838], [5.278, 7.787, 23.074], [0.629, 7.87, 20.973], [4.166, 6.037, 22.791], [6.305, 3.752, 18.446], [1.396, 7.786, 24.547], [0.033, 4.29, 23.074], [9.318, 2.723, 17.285], [4.318, 0.441, 19.327], [9.088, 0.787, 24.595], [9.415, 9.541, 22.778], [0.045, 4.29, 20.902], [3.836, 0.781, 24.597], [1.446, 2.546, 22.59], [6.88, 2.749, 16.676], [2.586, 4.242, 20.469], [0.754, 3.399, 18.667], [7.97, 1.132, 17.375], [5.283, 4.289, 23.078], [5.745, 4.501, 20.586], [7.268, 1.429, 20.504], [5.422, 9.379, 18.664], [4.169, 2.539, 22.79], [1.442, 9.537, 22.588], [9.092, 4.288, 24.598], [5.278, 0.787, 23.072], [5.339, 7.495, 20.976], [1.297, 5.974, 20.55], [1.399, 4.289, 24.552], [2.242, 4.758, 17.008], [9.416, 6.039, 22.788], [3.164, 2.568, 18.812], [6.508, 6.057, 20.527], [5.463, 0.736, 20.971], [6.358, 8.135, 16.914], [4.146, 7.508, 17.148], [0.789, 7.138, 15.988], [9.309, 8.796, 14.72], [7.382, 10.234, 15.974], [0.65, 10.059, 17.426], [3.062, 0.651, 15.893], [3.991, 0.032, 14.553], [7.936, 3.142, 19.722], [1.176, 0.578, 18.635], [4.706, 8.835, 12.611], [2.993, 4.27, 18.625], [8.745, 7.468, 17.196], [8.126, 5.75, 20.275], [0.247, 6.971, 13.155], [4.539, 4.617, 18.1], [3.254, 5.696, 11.444], [10.077, 7.232, 14.59], [10.227, 6.921, 17.495], [9.961, 4.649, 12.869], [9.784, 0.213, 16.746], [4.855, 5.544, 15.43]]}, "run_times": ["melt and quench of 2 cells with the learned potential PET-MAD, 64 runs (169 atoms): 3,159 to 12,857 s each on 4 vCPUs (AMD EPYC, Intel Xeon).", "r²SCAN relaxation, 128 runs (169 atoms): 112 to 1,063 s each on 16 vCPUs (AMD EPYC, Intel Xeon).", "HSE06 single point, 4 runs (169 atoms): 953 to 1,256 s each on 16 vCPUs (AMD EPYC, Intel Xeon)."]}